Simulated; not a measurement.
{"formula": "LiI", "space_group": "Fm-3m", "property": "the elastic constants, and the bulk, shear and Young's moduli", "method": {"name": "small strains, starting from the crystal as relaxed in rVV10", "program": "VASP 6.6.1", "run_in": "rVV10", "as_run": ["VASP strained the relaxed crystal, in rVV10."], "in_general": "The cell is strained slightly along each independent direction, its atoms are relaxed, and the elastic constants are read from the stresses, in the ground state's own method and magnetic order. The moduli are Hill's means for a dense polycrystal at 0 K. They say how a perfect crystal gives at first, and nothing of when it yields or breaks. Our DFT code, VASP or ABINIT gives the forces and stresses, and our own scripts fit the constants to them. Outside our DFT code they also relax the atoms, and they correct VASP's stress for its cutoff."}, "notes": ["VASP strained the relaxed crystal, in rVV10."], "structure": {"cell": {"a": 6.006}, "sites": [["Li", "4a", 0, 0, 0], ["I", "4b", 0.5, 0.5, 0.5]], "relaxed_in": "rVV10", "starting_structure": "a measured one from the Crystallography Open Database"}, "values": {"bulk_modulus_in_GPa": 23, "shear_modulus_in_GPa": 14, "Young's_modulus_in_GPa": 34}, "notes_on_the_results": {"notes": ["Elastic constants in GPa (atoms relaxed under strains of about 1%): C₁₁ = 38.3, C₁₂ = 14.9, C₄₄ = 15.1.", "A polycrystal, by Hill's mean: bulk modulus 22.7 GPa, shear modulus 13.6 GPa, Young's modulus 34.0 GPa, Poisson's ratio 0.25."]}, "run_times": {"this_calculation": ["The learned potential PET-OMat, finite-difference Hessian to precondition DFT's relaxation, 2 runs (2 atoms): 1 s each on 4 vCPUs (AMD EPYC).", "VASP, rVV10 relaxation in a fixed cell for the elastic constants, 2 runs (2 atoms, 7×7×7 k-mesh, 1 step): 13 to 14 s each on 16 vCPUs.", "Together these used 7.3 vCPU-minutes."]}}